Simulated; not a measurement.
{"formula": "Nd2Mn3Sb4S12", "space_group": "P-1", "property": "surface energy and band edges", "of": {"face": "(0 0 1)", "terminations": ["Sb, with S at 1.19 Å beneath it as cut", "Mn, with S at 0.88 Å beneath it as cut"]}, "method": {"name": "r²SCAN on a slab", "program": "our DFT code", "known_error": "Magnets with a gap are untested, and on ten faces of other crystals ionisation energies were on average 0.8 eV too low in r²SCAN and 0.4 eV off in HSE06, and up to 1.7 and 1.1 too low."}, "notes": ["The slab was started in the crystal's magnetic order, and no other was tried at the face.", "The band edges are the crystal's own, and leave out the face's states in the gap, which either side may hold.", "The moments are sizes, for each element's outermost atoms, however deep those lie. Each is within a sphere whose radius is about 0.4 of its atom's shortest bond, so a change in that bond at the face changes the value by that alone.", "The cut isn't flat, but goes round some atoms.", "The cut breaks 5.1 Mn–S (2.50 to 2.70 Å) and 2.5 Sb–S (2.79 Å) bonds per nm², besides 2.5 Mn–S (3.09 Å) and 2.5 Sb–S (3.10 Å) contacts, for the two new faces together.", "The slab's two sides differ, so its energy and stress are their means, and any pair of numbers is in the order of the terminations.", "The slab's atoms weren't shaken in DFT, so any distortion that orders the orbitals at the face may have been missed. In our tests with a U on six faces whose ions have a choice of orbitals, shaking lowered two surface energies, by 12 and 23%.", "The band edges leave out the 4f levels of Nd, which may really lie in the gap and set the ionisation energy or the affinity.", "The slab is bare and stoichiometric. A learned potential (PET-OMat) chose its cut and starting positions, from which r²SCAN relaxed it, with its middle held. A reconstruction may have been missed.", "The values leave out spin–orbit coupling.", "The remaining notes are on the crystal's structure and ground state.", "Nd is calculated as trivalent, with its 4f electrons held in the core, so their moment and levels are left out. Its PAW file is pslibrary's, regenerated with an added f projector that was set by agreement with VASP.", "The ground state's values with spin–orbit coupling are our DFT code's without it, plus the changes that VASP finds in r²SCAN, since our DFT code can't add it with our PAW files that hold 4f electrons in the core.", "r²SCAN can choose the wrong magnetic order, or give one to a crystal that really has none."], "caution": "The crystal's structure or ground state is in some doubt; see the notes after the results.", "values": {"mean_surface_energy_J_per_m2": 0.38, "ionisation_energy_eV": [4.24, 4.5], "electron_affinity_eV": [3.03, 3.29], "empty_surface_states_below_conduction_bottom_eV": 0.76, "mean_tensile_surface_stress_averaged_over_directions_N_per_m": 0.0, "outer_atoms_move_out_from_slab_middle_A": [{"Sb": -0.11}, {"Mn": -0.53}], "moment_within_spheres_of_topmost_atoms_μB": [{"Mn": 4.27}, {"Mn": 3.95}], "their_moment_within_spheres_in_the_crystal_μB": [{"Mn": 4.25}, {"Mn": 4.23}]}, "structure": {"cell": {"a": 3.906, "b": 10.227, "c": 12.167, "alpha": 93.58, "beta": 98.3, "gamma": 100.84}, "sites": [["Nd", "2i", 0.1168, 0.3446, 0.8614], ["Mn", "1a", 0, 0, 0], ["Mn", "2i", 0.2267, 0.9947, 0.3827], ["Sb", "2i", 0.273, 0.7365, 0.82], ["Sb", "2i", 0.4855, 0.6652, 0.4488], ["S", "2i", 0.0912, 0.4717, 0.6505], ["S", "2i", 0.1369, 0.0849, 0.1966], ["S", "2i", 0.1856, 0.8626, 0.5441], ["S", "2i", 0.265, 0.4405, 0.103], ["S", "2i", 0.4148, 0.821, 0.0231], ["S", "2i", 0.4834, 0.1956, 0.7101]], "relaxed_in": "r²SCAN", "starting_structure": "a measured one from the Crystallography Open Database", "slab": {"atoms": 84, "thickness_A": 24.0, "surface_cell": {"a": 7.81, "b": 10.23, "gamma": 100.8}}}, "ground_state": {"method": "r²SCAN", "program": "our DFT code", "energy_above_hull_meV_per_atom": 10, "magnetic_order_without_4f_moments": "antiferromagnetic"}, "notes_on_the_results": {"notes": ["A calculation of the band edges in HSE06 failed.", "The remaining notes are on the crystal's structure and ground state.", "The crystal's relaxation began in space group C2/m with 21 atoms in the primitive cell, and didn't keep that symmetry.", "Without a U, the gap in r²SCAN of a compound with moments on an open d shell can be several times too narrow."]}, "run_times": {"this_property": ["The learned potential PET-OMat, first guess at the structure, which DFT may not use (42 atoms): 11 s on 4 vCPUs (Intel Xeon).", "The learned potential PET-OMat, screening and relaxations of candidate slabs, 4 runs: from 2.0 min (at most 96 atoms, 1 face) to 11 min (at most 200 atoms, 9 faces) on 16 vCPUs, summing to 20 min.", "Our DFT code, r²SCAN relaxation in a fixed cell, 5 runs (spin-polarised, cell with vacuum): from 90 s (42 atoms, 6 k-points, 7 steps) to 7.1 min (126 atoms, 6 k-points, 8 steps) on 16 vCPUs (Intel Xeon), summing to 20 min.", "Our DFT code, r²SCAN relaxation in a fixed cell (252 atoms, 1 k-point, spin-polarised, cell with vacuum, 7 steps): 7.6 min on 32 vCPUs (Intel Xeon).", "Our DFT code, r²SCAN single point, 17 runs (spin-polarised): from 10 s (42 atoms, 18 k-points) to 10 min (168 atoms, 4 k-points, cell with vacuum) on 16 vCPUs, summing to 48 min.", "Our DFT code, r²SCAN single point, 2 runs (spin-polarised, cell with vacuum): 9.3 min (252 atoms, 4 k-points) and 18 min (126 atoms, 28 k-points) on 32 vCPUs (Intel Xeon).", "Our DFT code, r²SCAN single point with band energies (252 atoms, 4 k-points, bands at 8 k-points, spin-polarised, cell with vacuum): 17 min on 32 vCPUs (Intel Xeon).", "Our DFT code, r²SCAN single point with band energies, 3 runs (spin-polarised): from 22 s (42 atoms, 12 k-points, bands at 1 k-point) to 28 min (126 atoms, 8 k-points, bands at 17 k-points, cell with vacuum) on 16 vCPUs (Intel Xeon), summing to 35 min.", "Our DFT code, HSE06 single point with band energies (42 atoms, 6 k-points, bands at 4 k-points, spin-polarised): 20 min on 32 vCPUs (Intel Xeon).", "Our DFT code, HSE06 single point, out of memory, 2 runs (spin-polarised, cell with vacuum): 12 s (168 atoms, 1 k-point) and 16 s (84 atoms, 6 k-points) on 16 vCPUs (Intel Xeon).", "Our DFT code, HSE06 single point, unfinished (42 atoms, 6 k-points, spin-polarised, cell with vacuum): 13 h on 16 vCPUs (Intel Xeon).", "Together these used 272 vCPU-hours.", "These runs were for 4 cuts of its faces together."]}}